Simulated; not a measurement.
{"material": "amorphous SiO₂/largely crystalline HfO₂ with an oxide layer of 50% Lu and 50% V", "family": "dipole layers between amorphous silica and largely crystalline hafnia", "design": {"dopant": "V", "codopant": "Lu", "share": 50}, "added_cations_1e14_per_cm2": {"Lu": 3.63, "V": 3.63}, "method": "Learned potentials made this structure. NEP89 quenched the two films, and PET-MAD relaxed them, and then, with every mass set to 25 u, melted the middle of the stack at 5000 K, held it at 3200 K for 4.5 ps, cooled it to 1400 K in 9 ps and then to 100 K, and relaxed it. r²SCAN at 500 eV (PAW, Γ point, dipole correction) then relaxed it for up to 12 steps, towards 0.12 eV/Å. Atoms tagged 0 stayed where the potentials put them, and those tagged 2 moved as one body. The undoped stacks' and crystalline oxides' values were calculated beforehand in the DFT code, with the same PAW files. A threshold shift is the vacuum step of a blank, which is the same stack with a layer of HfO₂, less this stack's.", "check_against_measurements": "This method missed its check: for six elements, differences between mean shifts were 0.32 V off, where 0.25 was allowed and predicting no change gives 0.44. That supports a large change's direction, and not its size. The other quantities are unchecked. No measured shift was compared for Lu. No measured shift was compared for V.", "limits": "There is no silicon channel, gate metal or fixed charge, and the layer was put at the interface by hand. The potentials have no explicit long-range electrostatics. PET-MAD's energies favour large dipoles more than r²SCAN's do, so it probably exaggerates differences between layers. The slab's free faces can set its gap. The melt's height is fixed by an assumed volume for each oxide, which the added thickness mostly repeats.", "note": "This is one small glass. Its step scatters from glass to glass by 0.6 to 1.2 V, depending on the layer, so only the mean of many is a prediction. A state's shares are as the DFT code divides it among the atoms, and another division would give other shares.", "zero_of_the_shifts": "The blank only adds HfO₂ to HfO₂, which should shift nothing, yet its vacuum step lies 0.26 ± 0.05 V from that of the stack with no layer, for an unknown cause. So the zero of these shifts is unsure by about that much, and those from the blank were mostly more negative than the measured ones. This layer's mean shift is negative from the blank and positive from the stack with no layer, so the calculation doesn't show which way it moves a threshold.", "threshold_shift_of_all_cells_V": {"mean": -0.132, "standard_error": 0.076, "cells": 128, "mean_from_the_stack_with_no_layer": 0.132}, "r2SCAN": {"vacuum_step_hafnia_less_silica_eV": -0.784, "slab_gap_eV": 1.988, "highest_filled_state_shares": {"Si": 0.0, "O": 0.93, "Hf": 0.06, "V": 0.0, "Lu": 0.0}, "lowest_empty_state_shares": {"Si": 0.0, "O": 0.25, "Hf": 0.03, "V": 0.71, "Lu": 0.0}, "threshold_shift_V": -0.067, "largest_force_left_eV_per_angstrom": 0.096, "dopants": {"Lu": {"effective_coordination_number": 4.57, "oxygen_bond_angstrom": 2.153, "share_of_its_oxygens_on_Si": 0.47, "share_of_its_oxygens_on_Hf": 0.37}, "V": {"effective_coordination_number": 4.07, "oxygen_bond_angstrom": 1.735, "share_of_its_oxygens_on_Si": 0.17, "share_of_its_oxygens_on_Hf": 0.56}}, "Si_O_Si_bridges": 42, "oxygens_on_one_Si": 12, "O_O_bonds": 0}, "structure_from_the_learned_potentials": {"cell_angstrom": [10.5, 10.5, 30.0], "elements": "Si O Si O O O O O O Si O O O O Si Si O Si O Si O O O O Si O Si Si O O Si O O Si Si Si O O O Si O Si O O O Si Si Si Si O O O O O O O O O O O Si Si O O Si O O Si O O O O O O O Hf Hf O O Hf O O O Hf O O Hf O Hf O O Hf O Hf O O Hf Hf O O Hf O O Hf O O O O Hf Hf Hf O O O O O Hf O Hf O O O O O O O O Hf Hf O O O Hf Hf Hf O O O O O O Hf Hf O O V O O O Lu V O V O Lu O Lu O O V O O O O O O O Lu", "tags": "000101000011010100011110011110011111011001010010000110010001110111100011112121111121212121212111112212112121222211122122222112111221221212221222111111111111111111111111", "positions_angstrom": [[9.522, 5.212, 6.647], [1.116, 10.161, 7.858], [8.882, 2.516, 6.641], [1.575, 10.325, 12.223], [2.77, 6.05, 5.815], [3.695, 6.137, 16.008], [8.828, 3.955, 5.864], [6.67, 3.954, 9.213], [2.35, 8.626, 5.933], [1.227, 9.735, 6.268], [6.171, 6.699, 11.652], [8.569, 3.746, 20.338], [7.623, 1.512, 6.374], [4.467, 8.197, 10.402], [9.323, 7.994, 6.587], [3.366, 4.441, 9.393], [2.025, 3.406, 5.552], [4.542, 7.228, 9.098], [2.175, 1.933, 7.603], [2.734, 0.735, 11.611], [8.577, 0.953, 10.935], [0.118, 1.222, 9.355], [2.618, 2.291, 12.038], [5.944, 7.46, 8.279], [6.15, 8.318, 6.899], [4.229, 0.329, 12.062], [9.577, 6.721, 13.624], [10.106, 7.829, 9.678], [2.686, 0.672, 9.951], [8.635, 5.38, 8.015], [1.447, 2.0, 6.146], [9.845, 9.4, 10.206], [1.884, 4.755, 12.964], [5.361, 10.426, 13.138], [9.292, 3.945, 11.954], [1.73, 3.608, 11.895], [1.71, 0.561, 5.425], [4.223, 3.111, 9.652], [4.93, 0.282, 14.632], [3.375, 7.465, 6.383], [9.518, 6.581, 5.805], [7.456, 1.673, 11.893], [7.717, 8.217, 6.479], [4.275, 5.745, 9.708], [3.365, 7.484, 8.009], [2.111, 4.739, 6.529], [4.888, 7.738, 11.94], [8.258, 4.146, 8.99], [6.875, 0.624, 7.54], [3.033, 4.495, 7.824], [9.944, 7.774, 8.093], [6.205, 2.194, 11.043], [0.177, 3.133, 11.877], [5.924, 9.937, 6.992], [8.842, 2.826, 8.238], [8.825, 7.014, 10.342], [4.935, 7.755, 5.928], [0.576, 4.932, 7.027], [10.242, 9.147, 5.899], [0.951, 7.301, 10.285], [9.253, 0.326, 9.576], [5.756, 2.691, 9.599], [5.98, 1.523, 8.532], [10.366, 1.287, 18.957], [4.339, 0.333, 16.126], [8.914, 4.303, 10.43], [5.579, 8.844, 12.91], [1.67, 0.915, 8.756], [10.326, 1.927, 6.269], [8.086, 10.448, 8.385], [2.11, 4.383, 10.432], [3.676, 7.126, 12.711], [3.368, 6.635, 18.826], [3.021, 9.236, 18.882], [1.454, 4.668, 24.57], [1.385, 10.335, 19.477], [8.459, 6.113, 23.04], [2.753, 0.548, 16.163], [1.216, 6.824, 17.379], [10.138, 7.684, 20.403], [0.421, 7.592, 13.259], [1.449, 1.18, 21.0], [6.702, 2.278, 22.564], [10.193, 2.546, 20.487], [1.447, 2.225, 24.508], [5.601, 4.17, 16.286], [3.203, 3.52, 24.147], [4.653, 9.45, 16.96], [6.704, 3.527, 24.151], [1.484, 6.339, 20.74], [4.957, 9.919, 24.567], [6.621, 2.68, 20.483], [10.201, 7.52, 22.549], [4.899, 10.358, 18.969], [8.47, 8.871, 20.626], [5.012, 1.135, 20.68], [6.75, 2.831, 17.183], [3.25, 2.572, 20.461], [6.707, 10.247, 22.754], [8.46, 9.925, 24.565], [8.524, 10.403, 19.15], [3.207, 4.991, 22.755], [3.27, 4.06, 18.085], [6.634, 7.831, 20.454], [10.203, 10.246, 22.743], [7.076, 1.589, 18.814], [3.202, 2.27, 22.559], [1.418, 8.864, 20.841], [4.957, 0.862, 23.045], [10.207, 8.774, 24.133], [1.455, 0.859, 23.032], [10.196, 2.274, 22.553], [10.27, 9.18, 18.936], [9.846, 6.139, 18.954], [8.326, 6.325, 20.9], [8.455, 2.232, 24.516], [4.957, 6.11, 23.043], [9.416, 0.117, 14.253], [3.208, 8.773, 24.137], [6.717, 7.526, 22.558], [3.21, 7.519, 22.554], [3.209, 10.243, 22.746], [4.951, 4.671, 24.575], [0.104, 1.747, 16.089], [4.892, 9.019, 20.523], [1.456, 7.477, 24.502], [8.401, 4.628, 17.52], [1.783, 5.352, 18.898], [10.078, 5.709, 16.938], [8.466, 7.482, 24.515], [6.706, 4.998, 22.761], [7.237, 9.055, 10.856], [8.455, 0.866, 23.038], [1.456, 6.105, 23.036], [3.285, 7.758, 20.5], [4.95, 2.228, 24.52], [6.812, 0.641, 12.931], [4.962, 7.478, 24.513], [8.456, 4.676, 24.572], [10.206, 4.992, 22.751], [1.465, 3.652, 20.135], [6.712, 8.775, 24.143], [10.202, 3.522, 24.143], [1.458, 9.919, 24.558], [8.513, 7.858, 13.006], [7.942, 5.25, 19.156], [0.729, 4.217, 17.432], [8.186, 2.942, 12.59], [6.71, 9.46, 18.949], [10.215, 9.615, 12.637], [3.931, 4.535, 16.461], [9.399, 5.348, 12.763], [7.628, 7.64, 11.438], [4.846, 3.63, 20.684], [1.935, 2.323, 17.025], [9.466, 6.4, 15.172], [1.87, 6.586, 12.044], [7.023, 6.638, 18.817], [2.945, 1.306, 18.879], [9.183, 0.968, 15.742], [8.737, 10.483, 17.051], [6.57, 4.114, 18.967], [3.04, 3.477, 15.549], [8.526, 1.149, 20.895], [4.996, 6.574, 20.996], [5.181, 1.426, 17.054], [7.93, 2.218, 15.75], [3.114, 7.842, 17.108]]}, "structure_after_r2SCAN": {"cell_angstrom": [10.5, 10.5, 30.0], "elements": "Si O Si O O O O O O Si O O O O Si Si O Si O Si O O O O Si O Si Si O O Si O O Si Si Si O O O Si O Si O O O Si Si Si Si O O O O O O O O O O O Si Si O O Si O O Si O O O O O O O Hf Hf O O Hf O O O Hf O O Hf O Hf O O Hf O Hf O O Hf Hf O O Hf O O Hf O O O O Hf Hf Hf O O O O O Hf O Hf O O O O O O O O Hf Hf O O O Hf Hf Hf O O O O O O Hf Hf O O V O O O Lu V O V O Lu O Lu O O V O O O O O O O Lu", "tags": "000101000011010100011110011110011111011001010010000110010001110111100011112121111121212121212111112212112121222211122122222112111221221212221222111111111111111111111111", "positions_angstrom": [[9.522, 5.212, 6.647], [1.116, 10.161, 7.858], [8.882, 2.516, 6.641], [1.648, 10.275, 12.198], [2.77, 6.05, 5.815], [3.742, 6.014, 15.964], [8.828, 3.955, 5.864], [6.67, 3.954, 9.213], [2.35, 8.626, 5.933], [1.227, 9.735, 6.268], [6.211, 6.655, 11.616], [8.62, 3.627, 20.311], [7.623, 1.512, 6.374], [4.487, 8.188, 10.402], [9.323, 7.994, 6.587], [3.374, 4.436, 9.391], [2.025, 3.406, 5.552], [4.542, 7.228, 9.098], [2.175, 1.933, 7.603], [2.791, 0.702, 11.587], [8.568, 0.976, 10.886], [0.127, 1.226, 9.349], [2.655, 2.257, 12.02], [5.944, 7.46, 8.279], [6.15, 8.318, 6.899], [4.289, 0.298, 12.027], [9.633, 6.668, 13.6], [10.146, 7.843, 9.671], [2.709, 0.663, 9.93], [8.635, 5.38, 8.015], [1.447, 2.0, 6.146], [9.864, 9.408, 10.193], [1.882, 4.699, 12.985], [5.416, 10.381, 13.106], [9.324, 3.903, 11.936], [1.752, 3.562, 11.906], [1.71, 0.561, 5.425], [4.227, 3.108, 9.645], [5.011, 0.211, 14.603], [3.375, 7.465, 6.383], [9.518, 6.581, 5.805], [7.47, 1.67, 11.88], [7.717, 8.217, 6.479], [4.275, 5.745, 9.706], [3.365, 7.484, 8.009], [2.111, 4.739, 6.529], [4.933, 7.69, 11.92], [8.258, 4.146, 8.99], [6.875, 0.624, 7.54], [3.033, 4.495, 7.824], [9.944, 7.774, 8.093], [6.21, 2.212, 11.053], [0.203, 3.083, 11.833], [5.924, 9.937, 6.992], [8.842, 2.826, 8.238], [8.902, 6.999, 10.356], [4.935, 7.755, 5.928], [0.576, 4.932, 7.027], [10.242, 9.147, 5.899], [1.016, 7.346, 10.243], [9.258, 0.329, 9.564], [5.762, 2.69, 9.605], [5.98, 1.523, 8.532], [10.368, 1.13, 18.938], [4.409, 0.246, 16.093], [8.927, 4.277, 10.423], [5.621, 8.797, 12.878], [1.67, 0.915, 8.756], [10.326, 1.927, 6.269], [8.086, 10.448, 8.385], [2.133, 4.388, 10.456], [3.724, 7.053, 12.678], [3.378, 6.494, 18.771], [3.041, 9.081, 18.834], [1.488, 4.535, 24.524], [1.408, 10.186, 19.434], [8.494, 5.98, 22.994], [2.824, 0.456, 16.081], [1.228, 6.701, 17.325], [10.173, 7.544, 20.355], [0.487, 7.512, 13.221], [1.484, 1.042, 20.952], [6.737, 2.144, 22.518], [10.225, 2.405, 20.447], [1.482, 2.092, 24.461], [5.668, 4.049, 16.251], [3.237, 3.387, 24.1], [4.683, 9.346, 16.913], [6.738, 3.394, 24.104], [1.512, 6.197, 20.687], [4.992, 9.786, 24.52], [6.664, 2.55, 20.444], [10.235, 7.387, 22.503], [4.911, 10.218, 18.921], [8.506, 8.738, 20.585], [5.043, 1.003, 20.618], [6.845, 2.75, 17.159], [3.283, 2.421, 20.417], [6.742, 10.114, 22.707], [8.494, 9.792, 24.518], [8.558, 10.268, 19.118], [3.242, 4.858, 22.708], [3.308, 3.942, 18.003], [6.665, 7.716, 20.404], [10.238, 10.113, 22.697], [7.158, 1.489, 18.771], [3.236, 2.137, 22.513], [1.448, 8.731, 20.802], [4.992, 0.729, 22.998], [10.242, 8.641, 24.086], [1.489, 0.726, 22.986], [10.23, 2.141, 22.507], [10.302, 9.022, 18.895], [9.906, 5.973, 18.915], [8.364, 6.188, 20.846], [8.49, 2.099, 24.47], [4.992, 5.976, 22.997], [9.466, 0.001, 14.213], [3.243, 8.639, 24.091], [6.752, 7.392, 22.512], [3.245, 7.386, 22.508], [3.244, 10.11, 22.7], [4.986, 4.538, 24.528], [0.167, 1.546, 16.101], [4.907, 8.886, 20.473], [1.491, 7.344, 24.456], [8.448, 4.452, 17.49], [1.794, 5.219, 18.834], [10.091, 5.57, 16.887], [8.501, 7.348, 24.469], [6.741, 4.865, 22.715], [7.294, 9.02, 10.868], [8.489, 0.733, 22.992], [1.491, 5.972, 22.99], [3.32, 7.607, 20.451], [4.984, 2.094, 24.474], [6.856, 0.6, 12.891], [4.997, 7.345, 24.467], [8.491, 4.542, 24.525], [10.24, 4.859, 22.704], [1.491, 3.498, 20.046], [6.747, 8.642, 24.096], [10.237, 3.388, 24.096], [1.492, 9.786, 24.511], [8.56, 7.799, 12.997], [7.995, 5.124, 19.151], [0.772, 4.099, 17.318], [8.216, 2.92, 12.592], [6.731, 9.345, 18.919], [10.294, 9.539, 12.605], [3.994, 4.407, 16.404], [9.458, 5.307, 12.726], [7.672, 7.596, 11.435], [4.872, 3.482, 20.638], [2.009, 2.204, 16.964], [9.495, 6.34, 15.14], [1.924, 6.498, 11.965], [7.105, 6.527, 18.769], [2.968, 1.164, 18.824], [9.229, 0.813, 15.73], [8.764, 10.302, 17.007], [6.608, 4.022, 18.958], [3.121, 3.346, 15.471], [8.551, 1.02, 20.862], [5.038, 6.444, 20.934], [5.244, 1.324, 17.038], [8.009, 2.081, 15.728], [3.119, 7.712, 17.049]]}, "run_times": ["melt and quench of 2 cells with the learned potential PET-MAD, 64 runs (168 atoms): 2,407 to 5,410 s each on 4 vCPUs (AMD EPYC, Intel Xeon).", "r²SCAN relaxation, 128 runs (168 atoms): 108 to 1,601 s each on 16 vCPUs (AMD EPYC, Intel Xeon).", "HSE06 single point, 4 runs (168 atoms): 664 to 1,218 s each on 16 vCPUs (AMD EPYC, Intel Xeon)."]}